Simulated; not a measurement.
{"material": "Ag(111) on HfO₂(−111) (baddeleyite structure)", "family": "metal films on oxides and halides", "design": {"metal": "Ag(111)", "substrate": "HfO2(-111)"}, "interface": "Ag(111) on HfO₂(−111) (baddeleyite structure)", "metal_structure": "fcc", "model": "A clean film on a clean face, at 0 K. It is strained to a common cell with at least six of its atoms to a layer, and never to a smaller one or a multiple of that, even where the two lattices match, so it usually meets the face at many different sites. The work of adhesion is the work to part them, or twice the metal's surface energy if that is less. The contact angle follows from it by the Young–Dupré equation.", "method": "r²SCAN+rVV10 with PAW at 450 eV, in the DFT code. The learned potential PET-MAD searched for the face's reconstruction and the film's placing, and DFT relaxed the lowest that it found, with the ceramic's lower half held and the film's outer layers rigid. There is no dipole correction. Each material's crystal and surface energy, and an insulator's band edges, were calculated once beforehand, and aren't among this design's timed runs.", "check_against_measurements": {"summary": "The work of adhesion was compared with published wetting, mostly read at second hand (Harding 1970, Ogino 1973, Li 1992, Gladkikh 2015, and others). Nearly all is of liquid drops, whose works were divided by 0.78, the median ratio of the liquids' measured tensions to the calculated surface energies. On 46 pairs, changes were 0.73 J/m² off, against 0.84 for predicting none, but changes of substrate alone were no better than predicting none, and Fe, Co and Ni on silica came out about 1 J/m² too low. So the least change is supported only for a change of metal. A single contact angle, fitted to all pairs, does better, at 0.60. Pairs that reacted in the laboratory were left out, though some are allowed here, such as Ti on MgO. The angle was not scored, and the height and the barrier are unchecked. Three pairs that were found later, on Y₂O₃ and BaTiO₃, were missed by 0.4 to 0.6 J/m², and leave those figures nearly as they are. Only 16 of the listed crystals were compared, so the rest are unchecked, as are films of Sb, Bi and compounds.", "properties": {"work of adhesion": {"bar": "missed, with an error in a change of 0.73 J/m² where at most 0.45 was allowed, and 73% of signs right where 80% were needed", "least_change_taken_as_resolved": "0.8 J/m²"}}, "failed": {"a work of adhesion's change between two substrates": "an error in a change of 0.68 J/m², against a bar of 0.45 and 0.60 for predicting no change"}}, "work_of_adhesion_J_per_m2": 0.75, "work_to_part_J_per_m2": 0.75, "work_to_part_before_sides_relax_J_per_m2": 0.85, "work_to_part_by_PET_MAD_J_per_m2": 0.41, "given_back_as_sides_relax_J_per_m2": {"film": 0.01, "ceramic": 0.08}, "contact_angle_degrees": 113, "metal_surface_energy_J_per_m2": 1.24, "ceramic_surface_energy_mean_of_both_faces_J_per_m2": 1.49, "first_layer_above_highest_ceramic_atom_angstrom": 2.06, "first_layer_to_nearest_ceramic_atom": {"Ag–O": {"least_angstrom": 2.26, "mean_angstrom": 2.84, "film_atoms": 12, "film_atoms_near_the_least": 4, "near_means_within_angstrom": 0.35}, "Ag–Hf": {"least_angstrom": 3.1, "mean_angstrom": 3.55, "film_atoms": 12, "film_atoms_near_the_least": 3, "near_means_within_angstrom": 0.35}}, "in_the_top_angstrom_of_a_cell_of_the_bare_face": "4 O and 1 Hf", "area_angstrom2": 87.3, "film_principal_strains": [0.0672, -0.0521], "angle_as_laid_between_film_shortest_in_plane_bond_and_face_shortest_repeat_degrees": 21.1, "k_mesh": [4, 2, 1], "electron_barrier_with_HSE06_edges_eV": 1.86, "ceramic_HSE06_gap_on_its_mesh_eV": 5.71, "barrier_range_over_the_middle_atoms_eV": 0.88, "barrier_definition": "The bulk's HSE06 conduction edge, lined up on the electrostatic potential at the slab's middle atoms, less the slab's r²SCAN+rVV10 Fermi level. The range is the span of those atoms' line-ups. That span is between single sites of a thin, relaxed slab, and isn't the mean's error. In 173 test designs the innermost atoms alone moved the mean by at most about 0.25 eV.", "bulk_HSE06_and_r2SCAN_edges_seconds_on_16_CPUs": 60, "crystals": ["HfO₂ is indexed in P21/c, with a = 5.092 Å, b = 5.184 Å, c = 5.259 Å, β = 99.3°, as DFT relaxed it."], "structure_relaxed_by_PET_MAD": {"cell_angstrom": [[-3.48, 6.513, 0.0], [-9.924, -6.513, 0.0], [0.0, 0.0, 28.972]], "elements": ["O", "O", "O", "O", "O", "O", "Hf", "Hf", "O", "O", "Hf", "Hf", "Hf", "Hf", "O", "O", "Hf", "Hf", "O", "O", "O", "O", "O", "O", "O", "O", "O", "O", "O", "O", "Hf", "Hf", "O", "O", "Hf", "Hf", "Hf", "Hf", "O", "O", "Hf", "Hf", "O", "O", "O", "O", "O", "O", "O", "O", "O", "O", "O", "O", "Hf", "Hf", "O", "O", "Hf", "Hf", "Hf", "Hf", "O", "O", "Hf", "Hf", "O", "O", "O", "O", "O", "O", "Ag", "Ag", "Ag", "Ag", "Ag", "Ag", "Ag", "Ag", "Ag", "Ag", "Ag", "Ag", "Ag", "Ag", "Ag", "Ag", "Ag", "Ag", "Ag", "Ag", "Ag", "Ag", "Ag", "Ag", "Ag", "Ag", "Ag", "Ag", "Ag", "Ag", "Ag", "Ag", "Ag", "Ag", "Ag", "Ag", "Ag", "Ag", "Ag", "Ag", "Ag", "Ag", "Ag", "Ag", "Ag", "Ag", "Ag", "Ag"], "positions_angstrom": [[-4.999, 1.59, 5.5], [-8.221, -4.924, 5.5], [-2.051, 2.442, 5.941], [-8.753, 2.442, 5.941], [-3.516, 5.781, 6.031], [-6.738, -0.733, 6.031], [-9.978, -5.011, 6.378], [-6.756, 1.502, 6.378], [-9.831, -2.896, 6.38], [-6.609, 3.618, 6.38], [-11.821, -2.125, 6.647], [-5.119, -2.125, 6.647], [-8.52, -1.416, 6.925], [-5.298, 5.097, 6.925], [-10.458, -0.54, 6.684], [-3.756, -0.54, 6.684], [-3.646, 1.513, 6.936], [-10.348, 1.513, 6.936], [-3.848, 3.661, 7.434], [-7.07, -2.853, 7.434], [-1.65, 0.548, 7.64], [-8.352, 0.548, 7.64], [-5.585, 1.445, 7.983], [-8.807, -5.068, 7.983], [-11.586, -2.422, 8.615], [-4.884, -2.422, 8.615], [-8.805, -1.725, 8.985], [-5.583, 4.788, 8.985], [-3.37, 1.727, 9.221], [-10.072, 1.727, 9.221], [-3.614, 3.913, 9.527], [-6.836, -2.6, 9.527], [-3.41, 5.942, 9.63], [-6.632, -0.571, 9.63], [-1.874, 0.314, 9.787], [-8.576, 0.314, 9.787], [-5.344, 0.984, 9.957], [-8.566, -5.53, 9.957], [-10.502, -4.625, 10.121], [-7.28, 1.888, 10.12], [-10.32, -2.597, 10.225], [-7.097, 3.916, 10.224], [-10.522, -0.425, 10.555], [-3.825, -0.425, 10.558], [-5.106, 3.02, 10.792], [-8.33, -3.49, 10.792], [-2.328, 3.741, 11.153], [-5.55, -2.775, 11.149], [-8.339, -0.076, 11.815], [-1.633, -0.093, 11.801], [-5.563, 0.742, 12.142], [-8.772, -5.77, 12.134], [-10.062, -2.332, 12.348], [-6.84, 4.169, 12.346], [-10.295, -0.184, 12.758], [-3.591, -0.184, 12.76], [-3.459, 1.852, 13.072], [-10.162, 1.853, 13.089], [-5.392, 2.73, 12.848], [-8.614, -3.782, 12.846], [-2.094, 3.429, 13.119], [-5.316, -3.081, 13.115], [-4.089, 4.23, 13.354], [-7.303, -2.277, 13.343], [-7.135, -0.192, 13.398], [-0.431, -0.184, 13.387], [-10.434, -4.488, 13.677], [-7.22, 2.025, 13.707], [-11.858, -1.12, 13.826], [-5.138, -1.125, 13.819], [-8.954, -0.307, 14.303], [-2.24, -0.28, 14.28], [-18.154, 3.715, 16.358], [-17.931, 1.019, 16.41], [-17.648, -1.718, 16.419], [-20.632, 2.116, 16.292], [-20.359, -0.614, 16.56], [-20.093, -3.338, 16.396], [-23.159, 0.486, 16.362], [-22.845, -2.252, 16.402], [-22.529, -4.953, 16.393], [-25.635, -1.152, 16.377], [-15.423, 2.641, 16.454], [-15.096, -0.09, 16.48], [-17.358, 5.211, 18.744], [-17.054, 2.491, 18.778], [-16.728, -0.223, 18.768], [-19.844, 3.592, 18.698], [-19.533, 0.882, 18.792], [-19.191, -1.862, 18.813], [-22.301, 1.954, 18.686], [-22.051, -0.761, 18.793], [-21.682, -3.471, 18.775], [-24.79, 0.335, 18.714], [-24.49, -2.388, 18.762], [-14.232, 1.397, 18.776], [-13.058, 0.174, 21.119], [-16.205, 3.974, 21.119], [-15.872, 1.26, 21.119], [-15.539, -1.454, 21.119], [-18.686, 2.345, 21.119], [-18.353, -0.369, 21.119], [-18.02, -3.082, 21.119], [-21.167, 0.717, 21.119], [-20.834, -1.997, 21.119], [-20.501, -4.711, 21.119], [-23.648, -0.911, 21.119], [-23.315, -3.625, 21.119], [-17.97, 3.793, 23.472], [-17.637, 1.079, 23.472], [-17.304, -1.635, 23.472], [-20.451, 2.164, 23.472], [-20.118, -0.55, 23.472], [-19.785, -3.263, 23.472], [-22.932, 0.536, 23.472], [-22.599, -2.178, 23.472], [-22.266, -4.892, 23.472], [-25.413, -1.092, 23.472], [-15.156, 2.707, 23.472], [-14.823, -0.007, 23.472]]}, "structure_relaxed_by_DFT": {"cell_angstrom": [[-3.48, 6.513, 0.0], [-9.924, -6.513, 0.0], [0.0, 0.0, 28.972]], "elements": ["O", "O", "O", "O", "O", "O", "Hf", "Hf", "O", "O", "Hf", "Hf", "Hf", "Hf", "O", "O", "Hf", "Hf", "O", "O", "O", "O", "O", "O", "O", "O", "O", "O", "O", "O", "Hf", "Hf", "O", "O", "Hf", "Hf", "Hf", "Hf", "O", "O", "Hf", "Hf", "O", "O", "O", "O", "O", "O", "O", "O", "O", "O", "O", "O", "Hf", "Hf", "O", "O", "Hf", "Hf", "Hf", "Hf", "O", "O", "Hf", "Hf", "O", "O", "O", "O", "O", "O", "Ag", "Ag", "Ag", "Ag", "Ag", "Ag", "Ag", "Ag", "Ag", "Ag", "Ag", "Ag", "Ag", "Ag", "Ag", "Ag", "Ag", "Ag", "Ag", "Ag", "Ag", "Ag", "Ag", "Ag", "Ag", "Ag", "Ag", "Ag", "Ag", "Ag", "Ag", "Ag", "Ag", "Ag", "Ag", "Ag", "Ag", "Ag", "Ag", "Ag", "Ag", "Ag", "Ag", "Ag", "Ag", "Ag", "Ag", "Ag"], "positions_angstrom": [[-4.999, 1.59, 5.5], [-8.221, -4.924, 5.5], [-2.051, 2.442, 5.941], [-8.753, 2.442, 5.941], [-3.516, 5.781, 6.031], [-6.738, -0.733, 6.031], [-9.978, -5.011, 6.378], [-6.756, 1.502, 6.378], [-9.831, -2.896, 6.38], [-6.609, 3.618, 6.38], [-11.821, -2.125, 6.647], [-5.119, -2.125, 6.647], [-8.52, -1.416, 6.925], [-5.298, 5.097, 6.925], [-10.458, -0.54, 6.684], [-3.756, -0.54, 6.684], [-3.646, 1.513, 6.936], [-10.348, 1.513, 6.936], [-3.848, 3.661, 7.434], [-7.07, -2.853, 7.434], [-1.65, 0.548, 7.64], [-8.352, 0.548, 7.64], [-5.585, 1.445, 7.983], [-8.807, -5.068, 7.983], [-11.586, -2.422, 8.615], [-4.884, -2.422, 8.615], [-8.805, -1.725, 8.985], [-5.583, 4.788, 8.985], [-3.37, 1.727, 9.221], [-10.072, 1.727, 9.221], [-3.614, 3.913, 9.527], [-6.836, -2.6, 9.527], [-3.41, 5.942, 9.63], [-6.632, -0.571, 9.63], [-1.874, 0.314, 9.787], [-8.576, 0.314, 9.787], [-5.344, 0.984, 9.957], [-8.566, -5.53, 9.957], [-10.512, -4.627, 10.1], [-7.288, 1.886, 10.096], [-10.325, -2.603, 10.236], [-7.1, 3.908, 10.233], [-10.533, -0.43, 10.526], [-3.835, -0.43, 10.526], [-5.117, 3.02, 10.775], [-8.341, -3.49, 10.775], [-2.333, 3.747, 11.134], [-5.552, -2.776, 11.129], [-8.341, -0.124, 11.775], [-1.63, -0.15, 11.76], [-5.584, 0.74, 12.115], [-8.794, -5.768, 12.105], [-10.073, -2.357, 12.337], [-6.847, 4.148, 12.331], [-10.301, -0.198, 12.739], [-3.596, -0.201, 12.734], [-3.459, 1.841, 12.955], [-10.164, 1.842, 12.989], [-5.402, 2.718, 12.86], [-8.624, -3.792, 12.858], [-2.109, 3.411, 13.121], [-5.328, -3.098, 13.115], [-4.102, 4.214, 13.346], [-7.315, -2.287, 13.309], [-7.137, -0.205, 13.384], [-0.436, -0.192, 13.369], [-10.478, -4.518, 13.624], [-7.263, 2.0, 13.643], [-11.874, -1.121, 13.769], [-5.149, -1.129, 13.771], [-8.982, -0.314, 14.252], [-2.267, -0.29, 14.224], [-18.179, 3.73, 16.236], [-17.936, 1.043, 16.316], [-17.646, -1.702, 16.32], [-20.65, 2.131, 16.213], [-20.35, -0.587, 16.45], [-20.093, -3.311, 16.288], [-23.177, 0.508, 16.298], [-22.848, -2.241, 16.319], [-22.516, -4.938, 16.273], [-25.656, -1.138, 16.297], [-15.427, 2.66, 16.345], [-15.096, -0.068, 16.402], [-17.373, 5.217, 18.629], [-17.053, 2.504, 18.647], [-16.744, -0.206, 18.645], [-19.847, 3.607, 18.584], [-19.541, 0.892, 18.669], [-19.201, -1.85, 18.68], [-22.309, 1.964, 18.588], [-22.049, -0.752, 18.66], [-21.682, -3.462, 18.648], [-24.809, 0.34, 18.612], [-24.491, -2.378, 18.635], [-14.23, 1.413, 18.647], [-13.042, 0.176, 20.963], [-16.189, 3.976, 20.963], [-15.856, 1.262, 20.963], [-15.523, -1.452, 20.963], [-18.67, 2.348, 20.963], [-18.337, -0.366, 20.963], [-18.004, -3.08, 20.963], [-21.151, 0.719, 20.963], [-20.818, -1.995, 20.963], [-20.485, -4.708, 20.963], [-23.632, -0.909, 20.963], [-23.299, -3.623, 20.963], [-17.954, 3.795, 23.316], [-17.621, 1.081, 23.316], [-17.288, -1.633, 23.316], [-20.435, 2.167, 23.316], [-20.102, -0.547, 23.316], [-19.769, -3.261, 23.316], [-22.916, 0.538, 23.316], [-22.583, -2.176, 23.316], [-22.25, -4.889, 23.316], [-25.397, -1.09, 23.316], [-15.14, 2.709, 23.316], [-14.807, -0.004, 23.316]]}, "run_times": ["search of a film's placings with PET-MAD (120 atoms): 99 s on 16 vCPUs (AMD EPYC).", "r²SCAN+rVV10 relaxation of a slab, 5 runs (48 to 120 atoms): 67 to 329 s each on 16 vCPUs (AMD EPYC).", "r²SCAN+rVV10 levels of a slab (120 atoms): 145 s on 16 vCPUs (AMD EPYC)."]}